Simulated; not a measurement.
{"formula": "BaY2Si3O10", "space_group": "P2_1/m", "property": "lattice thermal conductivity", "of": {"temperature_K": 600}, "method": {"name": "the phonons' Boltzmann equation with three-phonon, four-phonon and isotope scattering, and wave-like tunnelling between branches, on forces from r²SCAN", "program": "The DFT code, phono3py 4.13 and FourPhonon 1.3, with our own scripts for the force constants", "known_error": "In our test of r²SCAN near 300 K on 44 crystals that are bonded in three dimensions, it lay typically 13% above single crystals' measured values and 50% above polycrystals', and one in ten was off by a factor of 2."}, "notes": ["The conductivity is a mean over directions, for the perfect lattice as it is at 0 K, whether or not that survives to this temperature.", "The force constants were fitted to the forces in 70 randomly displaced supercells, with Born charges found by perturbation theory with r²SCAN.", "The strongest bonds set the cubic forces' share, which says little of a loosely held atom.", "The carriers' medians are weighted by the heat that each mode carries, and that of the free path needn't be the product of the other two. These medians follow whichever modes still carry the heat, so more scattering can raise them.", "Branches are counted from the lowest at each wavevector.", "The phonons' mesh has 147 wavevectors, and a listed mode's share of the heat is that of all its equivalent wavevectors together. The modes nearest Γ also stand for the longer waves that the mesh misses, so their shares, and those of the lowest frequencies, depend on the mesh. The four-phonon rates are sampled at random, so the lifetime and share of a mode that is scattered mostly that way can be far off.", "Tunnelling between branches is in the conductivity, and is left out of the shares of the heat and of the medians.", "The grains' walls are taken to scatter every phonon. The values by axis within one grain have the bulk crystal's tunnelling.", "An element's sites are numbered in the order in which the structure lists them.", "Wavevectors q are in the reciprocal axes of the conventional cell.", "The remaining notes are on the crystal's structure and ground state.", "The gap in r²SCAN is typically 20 to 30% too narrow, by our tests."], "values": {"conductivity_W_per_m_K": 1.9, "conductivity_by_axis_W_per_m_K": {"a": 1.8, "b": 1.8, "c": 2.0}, "isotopically_pure_conductivity_W_per_m_K": 1.9, "conductivity_in_100_nm_grains_W_per_m_K": 1.6, "conductivity_by_axis_within_one_100_nm_grain_W_per_m_K": {"a": 1.5, "b": 1.6, "c": 1.8}, "frequency_below_which_heat_is_carried_in_100_nm_grains_cm-1": {"50%": 63, "90%": 379}, "percent_of_heat_by_the_lowest_three_branches_in_100_nm_grains": 54, "lattice_thermal_diffusivity_mm2_per_s": 0.69, "isochoric_heat_capacity_MJ_per_m3_K": 2.7, "heat_carriers": {"median_free_path_nm": 11, "median_speed_km_per_s": 2.6, "median_lifetime_ps": 4.0, "percent_of_heat_capacity_that_carries_half_the_heat": 0.59}, "frequency_below_which_heat_is_carried_cm-1": {"50%": 54, "90%": 324}, "percent_of_heat_by_frequency_cm-1": {"0 to 100": 72, "100 to 200": 13, "200 to 300": 5, "300 to 400": 3, "400 to 500": 2, "500 to 600": 2, "over 600": 3}, "percent_of_heat_by_branch": {"1": 23, "2": 25, "3": 12, "4": 5, "5": 3, "6": 1, "7 to 96": 30}, "modes_that_carry_the_most_heat": [{"branch": 1, "at": "q = (1/7, 0, 0)", "equivalent_wavevectors": 2, "frequency_cm-1": 30, "speed_km_per_s": 3.2, "lifetime_ps": 28, "percent_of_heat": 5.5}, {"branch": 2, "at": "q = (0, 0, 1/7)", "equivalent_wavevectors": 2, "frequency_cm-1": 25, "speed_km_per_s": 3.4, "lifetime_ps": 31, "percent_of_heat": 5.1}, {"branch": 3, "at": "q = (0, 0, 1/7)", "equivalent_wavevectors": 2, "frequency_cm-1": 51, "speed_km_per_s": 6.4, "lifetime_ps": 6.8, "percent_of_heat": 4.0}, {"branch": 2, "at": "q = (0, 1/3, 1/7)", "equivalent_wavevectors": 4, "frequency_cm-1": 44, "speed_km_per_s": 3.7, "lifetime_ps": 6.9, "percent_of_heat": 3.2}, {"branch": 1, "at": "q = (0, 1/3, 1/7)", "equivalent_wavevectors": 4, "frequency_cm-1": 36, "speed_km_per_s": 3.6, "lifetime_ps": 6.3, "percent_of_heat": 2.8}, {"branch": 2, "at": "q = (0, 1/3, 0)", "equivalent_wavevectors": 2, "frequency_cm-1": 35, "speed_km_per_s": 3.8, "lifetime_ps": 8.8, "percent_of_heat": 2.7}, {"branch": 2, "at": "q = (1/7, 0, 0)", "equivalent_wavevectors": 2, "frequency_cm-1": 34, "speed_km_per_s": 3.4, "lifetime_ps": 10, "percent_of_heat": 2.3}, {"branch": 3, "at": "q = (1/7, 0, −1/7)", "equivalent_wavevectors": 2, "frequency_cm-1": 63, "speed_km_per_s": 5.5, "lifetime_ps": 4.0, "percent_of_heat": 2.2}], "heat_capacity_weighted_anharmonic_linewidth_percent_of_frequency": 3.8, "cubic_forces_at_classical_thermal_displacements_percent_of_harmonic": 19, "four_phonon_percent_of_heat_carrying_phonons_scattering": 15, "tunnelling_percent_of_conductivity": 32}, "structure": {"cell": {"a": 5.414, "b": 12.2, "c": 6.867, "beta": 106.5}, "sites": [["Ba", "2e", 0.2381, 0.25, 0.4827], ["Y", "4f", 0.1581, 0.599, 0.1842], ["Si", "2e", 0.418, 0.25, 0.0119], ["Si", "4f", 0.3045, 0.5615, 0.7135], ["O", "2e", 0.1249, 0.25, 0.8656], ["O", "2e", 0.6281, 0.25, 0.8858], ["O", "4f", 0.1032, 0.5506, 0.8514], ["O", "4f", 0.1637, 0.6229, 0.5033], ["O", "4f", 0.4326, 0.0547, 0.6903], ["O", "4f", 0.4523, 0.1428, 0.1613]], "relaxed_in": "r²SCAN", "starting_structure": "a measured one from the Crystallography Open Database"}, "ground_state": {"method": "r²SCAN", "program": "dft", "energy_above_hull_meV_per_atom": 0, "magnetic_order": "none"}, "notes_on_the_results": {"notes": ["The conductivity would be 14% higher without four-phonon scattering, and unchanged in the relaxation-time approximation.", "Our own correction for the longest sound waves, which phono3py's mesh samples poorly, gives 12% of the conductivity.", "Tunnelling isn't calculated again for the mean values without four-phonon scattering, with one isotope of each element and in grains, but is held at 0.60 W/(m K).", "By the fitted force constants, the lowest optical mode at Γ is 64 cm⁻¹, with 35% of its kinetic energy on Y, 30% on O (11% on O3 and 11% on O4), 23% on Ba and 11% on Si (10% on Si2); and the lowest mode of the waves that double the cell, at q = (0, 1/2, 0), is 34 cm⁻¹, moving the atoms mostly along c, with 32% of its kinetic energy on Y, 30% on O, 22% on Ba and 15% on Si (10% on Si2). Under 40 cm⁻¹ the fit can be off by tens of cm⁻¹, and can hide a weak instability.", "A separate calculation of its harmonic spectrum, by frozen waves, found no imaginary mode at its own wavevectors."]}, "run_times": {"this_property": ["Drawing of randomly displaced supercells: 3 s on 4 vCPUs (Intel Xeon).", "r²SCAN single point, 74 runs: from 9 s (96 atoms, 2 k-points) to 45 s (160 atoms, 6 k-points) on 16 vCPUs (AMD EPYC), summing to 21 min.", "r²SCAN DFPT permittivity and Born charges with their ground state (32 atoms, 24 k-points, further k-points of its own for the field's response): 27 s on 16 vCPUs (AMD EPYC).", "phono3py and FourPhonon, phonon Boltzmann transport with three-phonon scattering and randomly sampled four-phonon processes, after a fit of force constants to given forces (32 atoms, 147 three-phonon q-points): 13 min on 16 vCPUs (AMD EPYC).", "Together these used 9.2 vCPU-hours."]}}